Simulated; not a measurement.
{"formula": "Ca4RhAu", "space_group": "C2/c", "property": "plasma frequency and Fermi velocity", "method": {"name": "r²SCAN", "program": "The DFT code and BoltzTraP2 26.3.1", "known_error": "In our tests on 28 metals, its plasma frequencies missed the measured ones by 13% in the median and were mostly too high, most of all in the magnets Fe and FeSn, at 1.7 and 2.6 times the measured."}, "notes": ["BoltzTraP2 interpolated the bands from 1268 irreducible k-points. The sums over the Fermi surface are at 300 K, without spin–orbit coupling. The plasma frequency is Drude's, unscreened. All electrons are taken to have one mean free path λ, which isn't calculated. Correlations that make electrons heavier are left out."], "structure": {"cell": {"a": 9.286, "b": 13.548, "c": 6.463, "beta": 123.33}, "sites": [["Ca", "8f", 0.121, 0.1735, 0.0916], ["Ca", "8f", 0.2064, 0.4406, 0.2751], ["Rh", "4e", 0, 0.0016, 0.25], ["Au", "4e", 0, 0.6367, 0.25]], "relaxed_in": "r²SCAN", "starting_structure": "a calculated one from the Alexandria database"}, "values": {"plasma_frequency_eV": 2.69, "rms_fermi_velocity_1e5_m_per_s": 3.82, "resistivity_times_mean_free_path_1e-16_ohm_m2": 27.6, "lowest_plasma_frequency_eV": 2.45, "highest_plasma_frequency_eV": 3.08, "resistivity_times_mean_free_path_along_best_axis_1e-16_ohm_m2": 21.5, "resistivity_times_mean_free_path_along_worst_axis_1e-16_ohm_m2": 32.9}, "ground_state": {"method": "r²SCAN", "program": "dft", "energy_above_hull_meV_per_atom": 0, "magnetic_order": "none"}, "notes_on_the_results": {"notes": ["The plasma frequency is 3.08 eV at 2° from the normal to the ab plane, 2.49 along b and 2.45 at 2° from a, with a root mean square of 2.69. On their own k-mesh, these sums have 0.54 states per eV and atom at the Fermi level.", "The resistivity times λ is 21.5 × 10⁻¹⁶ Ω m² at 8° from the normal to the ab plane, 31.5 along b and 32.9 at 8° from a, with a harmonic mean of 27.6."]}, "run_times": {"this_property": ["r²SCAN single point with band energies, 8 runs (12 atoms, 120 k-points): from 13 s (bands at 72 k-points) to 35 s (bands at 634 k-points) on 16 vCPUs (AMD EPYC), summing to 3.5 min.", "BoltzTraP2, band interpolation and Boltzmann transport, 4 runs (12 atoms, 7 bands): from 3 s (468 irreducible k-points) to 14 s (1,268 irreducible k-points) on 4 vCPUs (AMD EPYC), summing to 25 s.", "Together these used 58 vCPU-minutes."]}}